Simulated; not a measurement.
{"formula": "Ce2TaMoN6", "space_group": "P2_1/c", "property": "Bader charges", "method": {"name": "r²SCAN, with Bader's analysis of the density", "program": "our DFT code", "known_error": "In our tests on over 100 crystals, our DFT code's and VASP's mean charges of an element differed by 0.01 e in the median, and by about 0.3 e at most, in perchlorates, where our DFT code's match a calculation with all the electrons."}, "notes": ["A Bader charge is not an oxidation state: in a salt it's usually smaller, and in an alloy it also counts how the atoms share the space.", "Our own script averages the atoms' charges, and gives any maximum of the density on a bond between two like atoms of a non-metal or metalloid to those atoms.", "Electrons between the atoms, as in an electride, count as an atom's unless the density has a maximum there.", "The values leave out spin–orbit coupling.", "The remaining notes are on the crystal's structure and ground state.", "r²SCAN leaves the 4f electron of trivalent Ce at the Fermi level, which can make an insulator a metal. A partly filled 4f shell has several states in r²SCAN, and a calculation can end in one that is up to 0.1 eV per atom above the lowest."], "structure": {"cell": {"a": 5.544, "b": 5.653, "c": 9.638, "beta": 125.05}, "sites": [["Ce", "4e", 0.2559, 0.05, 0.75], ["Ta", "2a", 0, 0, 0], ["Mo", "2d", 0.5, 0, 0.5], ["N", "4e", 0.1632, 0.0239, 0.2526], ["N", "4e", 0.247, 0.6958, 0.0462], ["N", "4e", 0.3519, 0.2011, 0.0472]], "relaxed_in": "r²SCAN", "starting_structure": "a calculated one from the Alexandria database"}, "values": {"mean_charges_e": {"Ce": 2.09, "Ta": 2.57, "Mo": 2.29, "N": -1.51}, "mean_basin_volumes_Å3": {"Ce": 15.9, "Ta": 9.5, "Mo": 9.5, "N": 12.1}}, "ground_state": {"method": "r²SCAN", "program": "our DFT code", "energy_above_hull_meV_per_atom": 24, "magnetic_order": "none"}, "run_times": {"this_property": ["Our DFT code, r²SCAN single point with Bader charges (20 atoms, 350 k-points): 50 s on 16 vCPUs (Intel Xeon)."]}}